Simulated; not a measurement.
{"formula": "BiAuCl6", "space_group": "P-1", "property": "effective masses", "method": {"name": "r²SCAN+rVV10 without spin–orbit coupling or phonons, as the bare bands' conductivity masses, averaged over each edge's carriers at 300 K", "program": "The DFT code and BoltzTraP2 26.3.1"}, "notes": ["A carrier's mass is the harmonic mean over directions.", "The distance to the next band is the least at one k-point, among the states within 0.1 eV of the edge.", "Values are capped at 50 mₑ. A heavier mass is only rough, and the interpolation's noise can make it far too light.", "Coordinates of k are in the reciprocal axes of the conventional cell.", "The remaining notes are on the crystal's structure and ground state.", "In our tests on compounds of Rh, Ir, Pd, Pt or Au with oxygen or a halogen, the gap in r²SCAN+rVV10 was typically 30 to 50% narrower than HSE06's, which may itself be too wide."], "caution": "Some of these results are doubtful; see the notes after them.", "structure": {"cell": {"a": 6.869, "b": 10.105, "c": 13.688, "alpha": 105.51, "beta": 94.56, "gamma": 109.81}, "sites": [["Bi", "2i", 0.0259, 0.6866, 0.1297], ["Bi", "2i", 0.4069, 0.0737, 0.3791], ["Au", "1a", 0, 0, 0], ["Au", "1h", 0.5, 0.5, 0.5], ["Au", "2i", 0.2987, 0.6358, 0.7672], ["Cl", "2i", 0.0114, 0.942, 0.2754], ["Cl", "2i", 0.0472, 0.4661, 0.2176], ["Cl", "2i", 0.2249, 0.2857, 0.4896], ["Cl", "2i", 0.2427, 0.9522, 0.5146], ["Cl", "2i", 0.246, 0.9024, 0.0342], ["Cl", "2i", 0.2575, 0.1995, 0.9767], ["Cl", "2i", 0.2503, 0.8445, 0.7537], ["Cl", "2i", 0.2688, 0.5657, 0.0206], ["Cl", "2i", 0.2714, 0.6209, 0.4983], ["Cl", "2i", 0.342, 0.4218, 0.7739], ["Cl", "2i", 0.3564, 0.2619, 0.2473], ["Cl", "2i", 0.4086, 0.8145, 0.261]], "relaxed_in": "r²SCAN+rVV10", "starting_structure": "a measured one from the Crystallography Open Database"}, "values": {"electron_mass_mₑ": 4.5, "electron_masses_by_direction_mₑ": {"at 16° from b": 2.0, "at 19° from the normal to the bc plane": 5.7, "normal to the ab plane": "over 50"}, "electron_density_of_states_mass_mₑ": 5.2, "effective_density_of_conduction_states_at_300_K_per_cm3": 3e+20, "conduction_bottom_at": "zone-boundary point k = (0.5, −0.5, 0.5)", "distance_to_the_next_conduction_band_eV": 0.08, "hole_mass_mₑ": 7.5, "hole_masses_by_direction_mₑ": {"at 20° from the normal to the ab plane": 4.6, "at 26° from [110]": 8.4, "at 10° from a": 16}, "hole_density_of_states_mass_mₑ": 8.7, "effective_density_of_valence_states_at_300_K_per_cm3": 6.4e+20, "valence_top_at": "near k = (−0.32, 0.15, 0.41)", "distance_to_the_next_valence_band_eV": 0.0}, "ground_state": {"method": "r²SCAN+rVV10", "program": "dft", "energy_above_hull_meV_per_atom": 0, "magnetic_order": "none"}, "notes_on_the_results": {"notes": ["Electrons, whose edge lies at the zone-boundary point k = (0.5, −0.5, 0.5): 2.03 mₑ at 16° from b, 5.65 at 19° from the normal to the bc plane and 1200 normal to the ab plane, with a harmonic mean of 4.48. Their density-of-states mass, with all bands and valleys, is 5.23 mₑ. At the edge's own wavevector, the next band lies 0.25 eV higher. Among the states within 0.1 eV of the edge, that vertical distance falls to about 0.08 eV.", "HSE06 puts the valence top at zone-boundary point k = (0.5, 0, 0), so the holes' masses may differ from these."], "on_the_method": {"known_error": "We have no test on bands as narrow as its electrons' and holes', whose masses depend strongly on the functional, and whose real carriers often hop as small polarons."}}, "run_times": {"this_property": ["r²SCAN+rVV10 single point with band energies, 6 runs (32 atoms, 18 k-points): from 12 s (bands at 2 k-points) to 2.0 min (bands at 320 k-points) on 16 vCPUs (AMD EPYC), summing to 7.5 min.", "BoltzTraP2, band interpolation and Boltzmann transport (32 atoms, 18 bands, 517 irreducible k-points): 11 s on 4 vCPUs (AMD EPYC).", "Together these used 2.0 vCPU-hours."]}}